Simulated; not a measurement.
{"formula": "Sr2Ag3ZnAl4", "space_group": "P-4m2", "property": "orbital make-up of the electronic states", "method": {"name": "r²SCAN, with Löwdin's projections of the states", "program": "our DFT code", "known_error": "In our tests on 61 crystals, our DFT code and VASP agreed within 0.05 eV on a centre and 1 point on a share nine times in ten, but another choice of orbitals often changes a share by 10 to 60% of itself, and typically moves a centre by 0.1 eV, or by 0.3 for an early metal's d and 0.7 for a metal's p."}, "notes": ["Our DFT code projects the states on free atoms' orbitals, made orthogonal by Löwdin's method, and our own script averages over energy, so counts and shares are approximate.", "A shell's centre is the mean energy of the middle 80% of its filled states, over all its element's atoms, and its marks are the means around their 10% and 90% points. Its count includes its share of the bonds, so a formally empty shell has one too.", "In our tests against measurement (in arXiv:1505.05245 and arXiv:2007.11150), r²SCAN put the d states of Zn and Cd 1.6 to 3.2 eV too high.", "Energies are from the Fermi level, and states are counted down to −12 eV, or −17 for Zn 3d and Al 3p. A shell may have gaps between its marks, so its centre is a mean and needn't be a level. Weight in a distant band can pull a mark far out, and the centre too.", "Densities of states are of both spins, and are converged to about 5%, except beside narrow peaks and in dips. Those at the Fermi level are averaged over about 0.1 eV, so beside a steep edge they take in its tail.", "The rest of the states lies in shells that aren't named, such as most elements' outer s, or in no orbital, as between the atoms. Most metals' empty p shells aren't projected on, so their neighbours' counts and shares take in part of that weight.", "The empty d shell of Sr is projected on for the shares, and not for the counts.", "The d shell of Sr is wide enough to take in part of the neighbours' states, so its weight at the Fermi level can be too high."], "structure": {"cell": {"a": 4.466, "c": 10.878}, "sites": [["Sr", "2g", 0, 0.5, 0.2466], ["Ag", "1a", 0, 0, 0], ["Ag", "2g", 0, 0.5, 0.6322], ["Zn", "1b", 0.5, 0.5, 0], ["Al", "1c", 0.5, 0.5, 0.5], ["Al", "1d", 0, 0, 0.5], ["Al", "2g", 0, 0.5, 0.8748]], "relaxed_in": "r²SCAN", "starting_structure": "a calculated one from the Alexandria database"}, "values": {"filled_shells": {"Ag 4d": {"electrons_per_atom": 9.8, "centre_eV": -5.51, "lower_mark_eV": -6.1, "upper_mark_eV": -4.7}, "Zn 3d": {"electrons_per_atom": 10.0, "centre_eV": -7.46, "lower_mark_eV": -7.6, "upper_mark_eV": -7.1}, "Al 3p": {"electrons_per_atom": 2.7, "centre_eV": -2.33, "lower_mark_eV": -6.1, "upper_mark_eV": -0.3}}, "states_at_the_fermi_level_per_eV_per_atom": 0.43, "mean_states_per_eV_per_atom_in_ranges_from_the_fermi_level": {"−1.5 to 0 eV": 0.46, "−0.3 to 0 eV": 0.48, "0 to 0.3 eV": 0.44, "0 to 1.5 eV": 0.35}, "shares_at_the_fermi_level_percent": {"Al 3p": 54, "Sr 4d": 26, "Ag 4d": 4, "the rest": 15}, "states_at_the_fermi_level_per_eV_per_atom_of_its_element": {"Sr 4d": 0.56, "Ag 4d": 0.061, "Zn 3d": 0.013, "Al 3p": 0.58}}, "ground_state": {"method": "r²SCAN", "program": "our DFT code", "energy_above_hull_meV_per_atom": 50, "magnetic_order": "none"}, "notes_on_the_results": {"notes": ["Within 1.5 eV of the Fermi level the density of states, per eV and atom and averaged over about 0.1 eV, is highest (0.56) at −0.50 eV. It stays above half of that from −1.88 to +1.38 eV, which reaches beyond those 1.5 eV. Within 1.5 eV of the Fermi level it is lowest (0.26) at the upper end of that range."]}, "run_times": {"this_property": ["Our DFT code, r²SCAN single point with density of states, 2 runs (10 atoms, 256 k-points, 1,350-point k-mesh for the density of states): 27 to 40 s each on 16 vCPUs (AMD EPYC).", "Of these, the runs added for the analysis of the shells (methods run: r²SCAN) used 7.2 vCPU-minutes.", "Of these, the runs added for the analysis of the Fermi level (methods run: r²SCAN) used 11 vCPU-minutes.", "A calculation may also rest on runs that weren't added for it."]}}